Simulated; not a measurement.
{"formula": "Sr2PtZrO6", "space_group": "Fm-3m", "property": "electric field gradients and quadrupole couplings", "method": {"name": "r²SCAN", "program": "dft", "known_error": "In our tests on 74 crystals, 83 quadrupole couplings of various elements lay typically 10% from the measured ones, and within 25% four times in five, though small ones can be far off."}, "notes": ["The gradients are for atoms at rest. Vzz is the tensor's principal value of largest size. A coupling is the size of eQVzz/h, for the isotope's tabulated quadrupole moment Q (Stone, IAEA, INDC(NDS)-0833, 2021).", "Spin–orbit coupling is left out, which can move the gradients at and beside Pt. In our tests it moved some heavy elements' by next to nothing, and Bi's in Bi₂Se₃ by over half.", "The remaining notes are on the crystal's structure and ground state.", "In our tests on compounds of Rh, Ir, Pd, Pt or Au with oxygen or a halogen, the gap in r²SCAN was typically 30 to 50% narrower than HSE06's, which may itself be too wide.", "With spin–orbit coupling a gap in r²SCAN is usually too narrow, so it needn't be nearer the real one than the gap without."], "structure": {"cell": {"a": 8.078}, "sites": [["Sr", "8c", 0.25, 0.25, 0.25], ["Pt", "4a", 0, 0, 0], ["Zr", "4b", 0.5, 0.5, 0.5], ["O", "24e", 0.246, 0, 0]], "relaxed_in": "r²SCAN", "starting_structure": "a calculated one from the Alexandria database"}, "values": {"sites": {"Sr": {"Vzz_1e21_V_per_m2": 0.0}, "Pt": {"Vzz_1e21_V_per_m2": 0.0}, "Zr": {"Vzz_1e21_V_per_m2": 0.0}, "O": {"Vzz_1e21_V_per_m2": 9.88, "asymmetry": 0.0, "Vzz_axis": "along ⟨100⟩ (along its bonds to Pt and Zr)", "isotope": "17O", "quadrupole_coupling_size_MHz": 6.11, "highest_NQR_line_MHz": 1.83}}}, "ground_state": {"method": "r²SCAN", "program": "dft", "energy_above_hull_meV_per_atom": 0, "magnetic_order": "none"}, "notes_on_the_results": {"notes": ["Among the atoms of O, Vzz lies along 3 different directions.", "By Löwdin's projections, O's p orbital along the axis of Vzz holds 1.49 electrons, and the two across it 1.75 each on average. These counts move charge from anions to cations, so they compare only between sites with like neighbours, and to about 0.03 electron. In our tests such counts followed large changes of a gradient, but not always those of about 10%."]}, "run_times": {"this_property": ["r²SCAN single point with electric field gradients (10 atoms, 7×7×7 k-mesh): 6 s on 4 vCPUs (AMD EPYC).", "r²SCAN single point (10 atoms, 7×7×7 k-mesh): 5 s on 4 vCPUs (AMD EPYC).", "Together these used 44 vCPU-seconds."]}}